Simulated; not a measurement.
{"formula": "BiAlIrO6", "space_group": "P-31c", "property": "magnetocrystalline anisotropy and orbital moments", "method": {"name": "r²SCAN with spin–orbit coupling, in the projected form, by second variation", "program": "dft", "known_error": "Our tests hardly cover such a crystal, and so don't give its error. r²SCAN has no unique form for spins that can tilt. On 60 random magnets with small cells, in the DFT code but with older PAW data and coarser k-meshes, the spin–orbit part in its multicollinear form, which we trust less, differed from the projected form's by a median of 21%, and had the other sign for 6. In the projected form, second variation came within 10% of self-consistent runs for 56 of the 58 of those that had both."}, "notes": ["These values belong to the calculated collinear order, which may well not be the real one, and another order would have others.", "With so heavy an element, second variation can be a third off a self-consistent result.", "With 4d and 5d ions we have set three insulators against measurements, whose sizes are uncertain by a factor of two or three. For SrRu₂O₆ and NaOsO₃ r²SCAN gave the measured easy axis, but a smaller size, by up to about five times, or fifteen with canting left out. For (NH₄)₂ReF₆, with rubidium standing in for its ammonium, it gave about twice the size that a powder's susceptibility suggests, and the other sign.", "The anisotropy is for 0 K, and includes the dipolar energy. We haven't tested the orbital moments against measurements.", "The remaining notes are on the crystal's structure and ground state.", "The magnetic orders were compared without spin–orbit coupling, which is strong on Ir, and can change which is lowest.", "r²SCAN can choose the wrong magnetic order, or give one to a crystal that really has none."], "caution": "The crystal's structure or ground state is in some doubt; see the notes after the results.", "structure": {"cell": {"a": 5.059, "c": 9.834}, "sites": [["Bi", "2b", 0, 0, 0], ["Al", "2c", "1/3", "2/3", 0.25], ["Ir", "2d", "2/3", "1/3", 0.25], ["O", "12i", 0.0043, 0.3724, 0.1434]], "relaxed_in": "r²SCAN", "starting_structure": "a calculated one from the Alexandria database"}, "values": {"anisotropy_constant_MJ_per_m3": 15.2, "anisotropy_energy_meV_per_magnetic_atom": 10, "easy_axis": "[0.20 0 1]", "hard_axis": "[120]", "direction_is_clear_of_the_known_error": null, "orbital_moments_μB": {"spins along [0.20 0 1]": {"Ir": -0.016, "O": 0.012}, "spins along [1 0 −0.05]": {"Ir": 0.011, "O": 0.009}}}, "ground_state": {"method": "r²SCAN", "program": "dft", "energy_above_hull_meV_per_atom": 24, "magnetic_order": "antiferromagnetic"}, "notes_on_the_results": {"notes": ["In the calculated order, spins are opposed in 2/3 of the Ir–Ir pairs at 5.06 Å and in 1/3 at 5.72 Å. The real crystal's pattern can be another.", "These values may be far off, even in sign, since it is an insulator whose Ir has a d orbital of the minority spin that is 56% full.", "Spin–orbit coupling is added to the collinear state by second variation. In r²SCAN the spin moments within atomic spheres are Ir ±1.02, O ±0.15 μB. Without spin–orbit coupling, and on a rough k-mesh, the gap is about 0.1 eV.", "The easiest direction comes out as [0.20 0 1]. Spins along [1 0 −0.05] cost 10.36 meV per magnetic atom more, and along [120], the hardest, 12.64. The barrier between the first two is K = 15.23 MJ/m³, to within about 0.21 from the k-points and their smearing. The order has less symmetry than the crystal, and this is for the domain whose spins are reversed by the shortest step along [110] and kept by that along a.", "In meV per magnetic atom, the energy along [1 0 −0.05] less that along [0.20 0 1] is made of +10.36 from spin–orbit coupling in second variation and +0.00 from the dipolar fields between the atoms (without a sample's shape). Half the change in each element's spin–orbit energy is Bi −0.69, Al +0.00, Ir +10.82, O +0.24. That splits what two elements cause together equally between them, and would add up to the first part if second order were exact.", "Orbital moments are means over a site's atoms, projected on orthogonalised (Löwdin) atomic orbitals, in second variation, and positive where parallel to the atom's spin.", "The dipolar part is summed over the spin density of the run without spin–orbit coupling. It leaves out each atom's field on itself, taking an atom to be all the points that lie nearest to it.", "In its projected form, r²SCAN sees the spin density only along the direction that is being tested, so a tilt of the spins away from that direction has no exchange field.", "The finest k-mesh has 360 points, with a smearing of 0.05 eV. The directions are compared by their free energies at that smearing. The PAW data and the cutoff, of 627 eV, are the defaults of the DFT code.", "The remaining notes are on the crystal's structure and ground state.", "Without a U, the gap in r²SCAN of a compound with moments on an open d shell can be several times too narrow."]}, "run_times": {"this_property": ["r²SCAN single point (36 atoms, 45 k-points, spin-polarised): 20 s on 8 vCPUs (Intel Xeon).", "NumPy and SciPy, dipolar sum over the spin density: 12 s on 8 vCPUs (Intel Xeon).", "r²SCAN single point with force-theorem magnetic anisotropy, continued from the converged state (36 atoms, 45 k-points, 360-point k-mesh for the non-self-consistent bands, spin-polarised): 5.0 min on 8 vCPUs (Intel Xeon).", "Together these used 44 vCPU-minutes."]}}